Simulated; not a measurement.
{"title": "HF replacing OH on (*O)₃Si(OH), with a second HF as the proton's relay, on amorphous SiO₂ with 4.1 OH per nm², at site 3", "sort": "exchange of an end group", "process": "chemical etching, by neutral molecules or atoms in a vacuum, with no ions, light or solvent", "equation": "(*O)₃Si(OH) + HF(g) + HF(g) → (*O)₃SiF + HF(g) + H₂O(g)", "notation": "A star marks an atom that is bound to the rest of the solid, a dot a dangling bond, and (g) one molecule or atom in the gas.", "surface": "amorphous SiO₂ with 4.1 OH per nm². The values are those of this slab's site 3 alone, and a glass's other sites can differ widely, even with the same formula.", "molecules": ["HF, hydrogen fluoride"], "series": [{"series": "A molecule breaks one of a surface atom's bonds (the etchant: HF; the surface: amorphous SiO₂ with 4.1 OH per nm²; the site: 3; the bond: to OH; the atom's end groups: (OH); the atom's bonds to the solid: 3)", "what_changes": "the proton's relay", "here": "HF"}, {"series": "A molecule breaks one of a surface atom's bonds (the etchant: HF; the proton's relay: HF; the atom's end groups: (OH); the atom's bonds to the solid: 3; the kind of bond: an end group's)", "what_changes": "the surface and its site", "here": "amorphous SiO₂ with 4.1 OH per nm²; site 3; (*O)₃Si(OH); bond to OH"}], "method": {"slab": "The slab was cut from a glass that the learned potential PET-MAD-S 1.6 quenched from the melt, and that r²SCAN+rVV10 relaxed to zero stress. Its lower part is held, and the cut bonds there are capped with H or OH. That potential chose which silanols to condense, and annealed the top, and r²SCAN+rVV10 then chose among several forms. For this record DFT relaxed all but the 34 held atoms of the slab's 101 (Si₂₉H₁₂O₆₀), in a periodic cell of 12.05 by 12.04 Å at 91° (1.45 nm²) that is 25 Å high.", "dft": "Plane-wave PAW DFT, with a cutoff of 570 eV (around which the plane waves fade out), the Γ point alone, Gaussian smearing of 0.01 eV and a dipole correction. Each gas is one molecule in a box, at the same cutoff. Structures were converged on r²SCAN+rVV10's own forces, to 0.03 eV/Å unless a doubt says otherwise, by our optimiser, in which a learned potential only chooses the next point. Each energy is then a single point with a search for lower electronic states, magnetic ones included. The values in HSE06-D3(BJ), rev-vdW-DF2, RPBE and ωB97M-V are such single points on r²SCAN+rVV10's structures, and not those methods' own minima or saddles. RPBE has no dispersion term, so can put a state that dispersion binds, as it does a large adsorbed molecule, far too high.", "search": "Paths were searched with the potential PET-MAD (PET-MAD-S 1.6, learned from r²SCAN without spin), with D3(BJ) added. From 1 choice of reacting atoms it relaxed 219 poses with the bonds half made, tried to climb from 28 of them to saddles, and drove the bonds from 16 other starts, and found 44 paths, repeats included. 7 of the lowest paths were then tried in DFT. The record gives one that runs downhill from the gas if there is one, and otherwise the lowest, preferring those without side reactions. Each saddle has a negative curvature in DFT, and was followed down on both sides. A lower path, or another reaction altogether, may exist. Any barrier between the gas and the path's start wasn't searched for in DFT. Beside those counts, a second search from 40 new starts, with another learned potential, offered DFT two further paths. Adsorbed forms were then sought again, by 236 relaxations on PET-MAD, this time also keeping those in which a proton passes to a base. DFT relaxed none of the new forms. DFT also relaxed an adsorbed form that an earlier search had met on this surface, for this step or another. That gave the adsorbed complex, in which one gas lies 5.2 Å from the nearest of the surface's reacting atoms.", "clusters": "A value “on a cluster” is the slab's in ωB97M-V, plus the named method's less ωB97M-V's on H6F2O4Si, which is cut from each structure around the reacting atoms, with H on its 3 cut bonds. A gas is its own cluster. Those runs are the DFT code's, all-electron and scalar-relativistic, with the functionals in x2c-TZVPPall with added diffuse functions, and with no counterpoise correction. CCSD(T) is on restricted Hartree–Fock orbitals, with a frozen core and frozen natural orbitals, in x2c-TZVPPall, and MP2 adds the step to x2c-QZVPPall with diffuse functions, without extrapolating. Whatever the cluster leaves out, such as most of a molecule's binding by dispersion, stays the hybrid's. As a test of the cut, the change from r²SCAN+rVV10 to ωB97M-V in the barrier differs by 0.07 eV between cluster and slab, or 9% of that value. The lowest product has a cluster of its own, around its reacting atoms and any other changed bonds, which is cut from the surface before the step too. No test of that cut is given.", "zero_point_terms": "They are harmonic, from the vibrations of 10 atoms at and around the reacting bonds, with all the others held.", "warnings": "The optimiser's points go through the program's interface for dynamics, which can warn of a trajectory's energy whenever the search jumps to an unrelated structure. A real change of electronic state at a given structure shows against its single point, and is then listed as a doubt."}, "known_errors": ["Where 17 saddles from the same search were set against experiments, mostly for small molecules on silicon and metals, r²SCAN+rVV10's energy from the gas was off by 0.38 eV on average (70% of their mean size), and too low in 16. Against seven measured activation energies of eliminations from silanes, halodisilanes and germanes in the gas, r²SCAN+rVV10 with zero-point terms was off by 0.18 eV on average (8%), and missed our mark on the changes between like reactions (0.28 eV off, or about 100% of their mean size). On those molecules ωB97M-V (7%) and CCSD(T) (5%) met our marks. The highest step of one atom's removal didn't predict the measured activation energies of eight whole etches of Si and SiO₂, and missed our mark. Three of those, all by halogens or their atoms, had a stage for which no path to a stable product was found, and the other five were off by 0.8 eV on average (about 80%).", "In a random 44 steps with a whole barrier, a harder search from another seed moved that by a mean 0.04 eV (3%), and lowered no highest saddle by over 0.05 eV, but in two it found only a barrier 0.3 or 0.5 eV (5 or 48%) higher. Of eight with a partial or stray path, it lowered one by 1.05 eV (75% of those barriers' mean). Of 11 with no barrier, it gave a saddle in one. ", "Energies are electronic ones, extrapolated to no smearing, with no zero-point, thermal or entropy terms and no spin–orbit coupling. They hold for this slab and coverage, and the slab's size wasn't varied for this case.", "A lower adsorbed form may still lie nearby. "], "doubts": ["This is one patch of 1.5 nm² of one glass, whose sites differ from each other and from other patches'. It has strained small rings, and hollows about 5 Å deep."], "reacting_bonds": {"mechanism_searched": "The reacting Si atom gains F, and the O atom from which it parts gains H. The proton goes by way of a second HF, which takes it and gives up one of its own.", "site_and_mechanism": "by a relay", "bonds_to_form": ["Si79–F102", "F104–H103", "O100–H105"], "bonds_to_break": ["F102–H103", "F104–H105", "Si79–O100"]}, "outcome": "Two saddles were found on the path. The step's largest rise is from the path's end to the products apart.", "values": [{"quantity": "barrier", "definition": "The energy of saddle 1 less that of the adsorbed complex. It's the path's largest rise from a minimum to a later saddle. The path itself starts 0.29 eV above the latter, and no barrier between those two was calculated.", "eV": {"r²SCAN+rVV10": 0.83, "CCSD(T) on a cluster": 1.13, "HSE06-D3(BJ)": 0.88, "rev-vdW-DF2": 0.77, "RPBE": 0.84, "ωB97M-V": 0.98}, "agreement": "The slab's 4 methods with dispersion span 0.21 eV, or 25% of r²SCAN+rVV10's value.", "zero_point_term_to_add_eV": {"r²SCAN+rVV10": -0.02}}, {"quantity": "saddle's energy from the gas", "definition": "The energy of saddle 1 less that of the reactants apart. It's negative where the saddle lies below the gas's level.", "eV": {"r²SCAN+rVV10": -0.63, "CCSD(T) on a cluster": -0.18, "HSE06-D3(BJ)": -0.38, "rev-vdW-DF2": -0.5, "RPBE": 0.28, "ωB97M-V": -0.35}, "agreement": "The slab's 4 methods with dispersion agree on the sign, and span 0.28 eV, or 44% of r²SCAN+rVV10's value. RPBE, without dispersion, has the opposite sign to r²SCAN+rVV10.", "zero_point_term_to_add_eV": {"r²SCAN+rVV10": 0.13}}, {"quantity": "reverse barrier", "definition": "The energy of saddle 1 less that of the path's end. It's the largest such rise on the way back from the path's end.", "eV": {"r²SCAN+rVV10": 1.05, "CCSD(T) on a cluster": 1.25, "HSE06-D3(BJ)": 1.14, "rev-vdW-DF2": 1.05, "RPBE": 1.39, "ωB97M-V": 1.12}, "agreement": "The slab's 4 methods with dispersion span 0.09 eV, or 9% of r²SCAN+rVV10's value.", "zero_point_term_to_add_eV": {"r²SCAN+rVV10": -0.06}}, {"quantity": "largest rise", "definition": "Each method's own largest rise from one state to a later one, between the reactants and the products, among the states that it calculated. In r²SCAN+rVV10 it's from the path's end to the products apart.", "eV": {"r²SCAN+rVV10": 1.41, "CCSD(T) on a cluster": 1.15, "HSE06-D3(BJ)": 1.29, "rev-vdW-DF2": 1.31, "RPBE": 0.84, "ωB97M-V": 1.2}, "agreement": "The slab's 4 methods with dispersion span 0.21 eV, or 15% of r²SCAN+rVV10's value.", "zero_point_term_to_add_eV": {"r²SCAN+rVV10": -0.18}}, {"quantity": "adsorption energy", "definition": "The energy of the adsorbed complex less that of the reactants apart. It's negative where the gas binds, before it reacts. Only places near the reacting sites were searched.", "eV": {"r²SCAN+rVV10": -1.47, "CCSD(T) on a cluster": -1.32, "HSE06-D3(BJ)": -1.26, "rev-vdW-DF2": -1.27, "RPBE": -0.56, "ωB97M-V": -1.34}, "agreement": "The slab's 4 methods with dispersion agree on the sign, and span 0.21 eV, or 14% of r²SCAN+rVV10's value. RPBE, without dispersion, has the same sign as r²SCAN+rVV10.", "zero_point_term_to_add_eV": {"r²SCAN+rVV10": 0.16}}, {"quantity": "reaction energy", "definition": "The energy of the products apart less that of the reactants apart. It's negative where the step releases energy. The surface after was relaxed from this path's end, and may not be in its lowest form.", "eV": {"r²SCAN+rVV10": -0.28, "CCSD(T) on a cluster": -0.28, "HSE06-D3(BJ)": -0.23, "rev-vdW-DF2": -0.24, "RPBE": -0.34, "ωB97M-V": -0.27}, "agreement": "The slab's 4 methods with dispersion agree on the sign, and span 0.05 eV, or 18% of r²SCAN+rVV10's value. RPBE, without dispersion, has the same sign as r²SCAN+rVV10.", "zero_point_term_to_add_eV": {"r²SCAN+rVV10": 0.02}}, {"quantity": "reaction energy to the lowest product found", "definition": "The same equation's energy, to the lowest product found, which another step's search on this surface had reached, and DFT relaxed again here. No path to that product was calculated. This case's series take this value. Its route or site: by a relay. In it Si79 is bonded to F102, O70, O68 and O80; F102 is bonded to Si79.", "eV": {"r²SCAN+rVV10": -0.34, "CCSD(T) on a cluster": -0.33, "HSE06-D3(BJ)": -0.29, "rev-vdW-DF2": -0.32, "RPBE": -0.45, "ωB97M-V": -0.32}, "agreement": "The slab's 4 methods with dispersion agree on the sign, and span 0.05 eV, or 15% of r²SCAN+rVV10's value. RPBE, without dispersion, has the same sign as r²SCAN+rVV10."}, {"quantity": "reaction energy before anything leaves", "definition": "The energy of the path's end less that of the reactants apart.", "eV": {"r²SCAN+rVV10": -1.69, "CCSD(T) on a cluster": -1.44, "HSE06-D3(BJ)": -1.52, "rev-vdW-DF2": -1.55, "RPBE": -1.12, "ωB97M-V": -1.47}, "agreement": "The slab's 4 methods with dispersion agree on the sign, and span 0.22 eV, or 13% of r²SCAN+rVV10's value. RPBE, without dispersion, has the same sign as r²SCAN+rVV10.", "zero_point_term_to_add_eV": {"r²SCAN+rVV10": 0.2}}, {"quantity": "desorption energy of what leaves", "definition": "The energy of the products apart less that of the path's end. It includes the surface's relaxation afterwards, and no barrier to it was searched for.", "eV": {"r²SCAN+rVV10": 1.41, "CCSD(T) on a cluster": 1.15, "HSE06-D3(BJ)": 1.29, "rev-vdW-DF2": 1.31, "RPBE": 0.78, "ωB97M-V": 1.2}, "agreement": "The slab's 4 methods with dispersion agree on the sign, and span 0.21 eV, or 15% of r²SCAN+rVV10's value. RPBE, without dispersion, has the same sign as r²SCAN+rVV10.", "zero_point_term_to_add_eV": {"r²SCAN+rVV10": -0.18}}], "rate_constants": {"about": "log₁₀ of rates in s⁻¹ over one saddle at one site, by harmonic transition-state theory. Each takes its method's energies, and r²SCAN+rVV10's quantum vibrations of the atoms that the zero-point terms cover, with those under 50 cm⁻¹ raised to that. The spread is that of the methods with dispersion. It isn't the whole error, since tunnelling, other paths, anharmonic motion and the other atoms' entropy are left out. None is given where a barrier is too low for the theory, or from a molecule that the method binds by under 3kT. They haven't been checked against measurements, and aren't rates of growth or etching.", "tables": [{"of": "From the adsorbed complex over saddle 1. The molecule can desorb instead, so this doesn't rank gases by how readily they react. The products lie above this saddle, so the whole step can be far slower.", "rates": [{"celsius": 25, "log10_per_second": {"r²SCAN+rVV10": -2.1, "CCSD(T) on a cluster": -7.2, "HSE06-D3(BJ)": -2.8, "rev-vdW-DF2": -1.1, "RPBE": -2.2, "ωB97M-V": -4.7}, "spread_in_decades": 6.1}, {"celsius": 250, "log10_per_second": {"r²SCAN+rVV10": 3.4, "CCSD(T) on a cluster": 0.5, "HSE06-D3(BJ)": 3.0, "rev-vdW-DF2": 4.0, "RPBE": 3.4, "ωB97M-V": 2.0}, "spread_in_decades": 3.5}, {"celsius": 600, "log10_per_second": {"r²SCAN+rVV10": 6.3, "CCSD(T) on a cluster": 4.5, "HSE06-D3(BJ)": 6.0, "rev-vdW-DF2": 6.6, "RPBE": 6.2, "ωB97M-V": 5.4}, "spread_in_decades": 2.1}]}, {"of": "Backwards from the path's end over saddle 1. The molecule can desorb instead, so this doesn't rank gases by how readily they react.", "rates": [{"celsius": 25, "log10_per_second": {"r²SCAN+rVV10": -5.0, "CCSD(T) on a cluster": -8.4, "HSE06-D3(BJ)": -6.5, "rev-vdW-DF2": -4.9, "RPBE": -10.7, "ωB97M-V": -6.1}, "spread_in_decades": 3.5}, {"celsius": 250, "log10_per_second": {"r²SCAN+rVV10": 2.0, "CCSD(T) on a cluster": 0.0, "HSE06-D3(BJ)": 1.1, "rev-vdW-DF2": 2.0, "RPBE": -1.3, "ωB97M-V": 1.4}, "spread_in_decades": 2.0}, {"celsius": 600, "log10_per_second": {"r²SCAN+rVV10": 5.6, "CCSD(T) on a cluster": 4.5, "HSE06-D3(BJ)": 5.1, "rev-vdW-DF2": 5.7, "RPBE": 3.7, "ωB97M-V": 5.2}, "spread_in_decades": 1.2}]}]}, "states": {"about": "All of these are r²SCAN+rVV10's, unless a key names another method. An atom's number is its place in the cell, and a bonded neighbour is any atom within about 1.3 times the sum of the covalent radii, which at a saddle can be a mere contact. Energies count from the surface before the step, with any arriving gas far away. An imaginary wavenumber is from DFT's curvature along a direction that the optimiser's model gave, so its size is a lower limit. Stiff vibrations are the harmonic ones above 1300 cm⁻¹, of the atoms around the reacting bonds alone. A slab's gap and edges are those of the whole thin slab at its k-points, surface states and underside included, so they aren't the material's own. Where a molecule has no bound empty level, its LUMO is a state of its box. The dipole is the whole cell's, and is positive where its positive end is on top.", "in_order": [{"state": "the surface before the step", "is": "a minimum", "lengths_Å": {"Si79–O100": 1.63}, "stiff_vibrations_per_cm": [3867], "bonded_neighbours_Å": {"Si79": "O70 1.60, O100 1.63, O80 1.64, O68 1.64", "O100": "H101 0.96, Si79 1.63"}, "bader_charges_e": {"Si79": 3.34, "O100": -1.44}, "gap_eV": {"r²SCAN+rVV10": 6.22, "HSE06-D3(BJ)": 7.34}, "band_edges_from_the_vacuum_eV": {"r²SCAN+rVV10": {"highest_filled": -8.15, "lowest_empty": -1.93}, "HSE06-D3(BJ)": {"highest_filled": -9.09, "lowest_empty": -1.75}}, "dipole_e_Å": -0.49}, {"state": "the first arriving gas", "is": "a molecule of HF", "lengths_Å": {"F102–H103": 0.92}, "stiff_vibrations_per_cm": [4095], "bonded_neighbours_Å": {"F102": "H103 0.92", "H103": "F102 0.92"}, "bader_charges_e": {"F102": -0.72, "H103": 0.72}, "homo_lumo_gap_eV": {"r²SCAN+rVV10": 9.73, "HSE06-D3(BJ)": 10.74}}, {"state": "the second arriving gas", "is": "a molecule of HF", "lengths_Å": {"F104–H105": 0.92}, "stiff_vibrations_per_cm": [4095], "bonded_neighbours_Å": {"F104": "H105 0.92", "H105": "F104 0.92"}, "bader_charges_e": {"F104": -0.72, "H105": 0.72}, "homo_lumo_gap_eV": {"r²SCAN+rVV10": 9.73, "HSE06-D3(BJ)": 10.74}}, {"state": "the adsorbed complex", "is": "a minimum off the path, the lowest that was found with the gas whole, which may lie at another site", "energy_eV": -1.47, "lengths_Å": {"F104–H103": 5.83, "F102–H103": 0.97, "F104–H105": 0.96, "H103–O98": 1.57, "H105–O90": 1.61}, "stiff_vibrations_per_cm": [3119, 3283, 3876], "bonded_neighbours_Å": {"O90": "H91 0.97, Si69 1.64", "O98": "H99 0.98, Si74 1.63", "F102": "H103 0.97", "H103": "F102 0.97", "F104": "H105 0.96", "H105": "F104 0.96"}, "bader_charges_e": {"O90": -1.44, "O98": -1.47, "F102": -0.78, "H103": 0.74, "F104": -0.78, "H105": 0.75, "sum over the atoms from the gas": -0.08}, "gap_eV": {"r²SCAN+rVV10": 6.43, "HSE06-D3(BJ)": 7.58}, "dipole_e_Å": -0.45}, {"state": "the path's start", "is": "a minimum", "energy_eV": -1.18, "lengths_Å": {"Si79–F102": 3.33, "F104–H103": 1.66, "O100–H105": 1.39, "F102–H103": 0.94, "F104–H105": 1.01, "Si79–O100": 1.65}}, {"state": "saddle 1", "is": "a saddle", "energy_eV": -0.63, "lengths_Å": {"Si79–F102": 2.07, "F104–H103": 1.12, "O100–H105": 1.01, "F102–H103": 1.17, "F104–H105": 1.48, "Si79–O100": 1.73}, "angles_deg": {"H103–F102–Si79": 115, "O100–Si79–F102": 77, "F102–H103–F104": 161, "H105–F104–H103": 77, "F104–H105–O100": 162, "Si79–O100–H105": 121}, "imaginary_wavenumber_per_cm": 237, "stiff_vibrations_per_cm": [1371, 1571, 1761, 2269, 2901], "bonded_neighbours_Å": {"Si79": "O80 1.64, O70 1.65, O68 1.65, O100 1.73, F102 2.07", "O100": "H105 1.01, H101 1.05, Si79 1.73", "F102": "H103 1.17, Si79 2.07", "H103": "F104 1.12, F102 1.17", "F104": "H103 1.12", "H105": "O100 1.01"}, "bader_charges_e": {"Si79": 3.34, "O100": -1.43, "F102": -0.81, "H103": 0.73, "F104": -0.77, "H105": 0.69}, "gap_eV": {"r²SCAN+rVV10": 6.29, "HSE06-D3(BJ)": 7.42}, "dipole_e_Å": -0.33}, {"state": "intermediate 1", "is": "a minimum", "energy_eV": -0.71, "lengths_Å": {"Si79–F102": 1.79, "F104–H103": 0.98, "O100–H105": 0.98, "F102–H103": 1.43, "F104–H105": 1.77, "Si79–O100": 1.79}}, {"state": "saddle 2", "is": "a saddle", "energy_eV": -0.7, "lengths_Å": {"Si79–F102": 1.74, "F104–H103": 0.96, "O100–H105": 0.97, "F102–H103": 1.49, "F104–H105": 1.91, "Si79–O100": 1.86}, "angles_deg": {"H103–F102–Si79": 129, "O100–Si79–F102": 80, "F102–H103–F104": 157, "H105–F104–H103": 73, "F104–H105–O100": 149, "Si79–O100–H105": 118}, "imaginary_wavenumber_per_cm": 38, "stiff_vibrations_per_cm": [1719, 2720, 3213, 3662], "bonded_neighbours_Å": {"Si79": "O80 1.65, O70 1.65, O68 1.69, O100 1.86, F102 1.74", "O100": "H105 0.97, H101 1.02, Si79 1.86", "F102": "Si79 1.74", "H103": "F104 0.96", "F104": "H103 0.96", "H105": "O100 0.97"}, "bader_charges_e": {"Si79": 3.35, "O100": -1.33, "F102": -0.86, "H103": 0.76, "F104": -0.78, "H105": 0.64}, "gap_eV": {"r²SCAN+rVV10": 6.15, "HSE06-D3(BJ)": 7.27}, "dipole_e_Å": -0.15}, {"state": "the path's end", "is": "a minimum", "energy_eV": -1.69, "lengths_Å": {"Si79–F102": 1.58, "F104–H103": 1.02, "O100–H105": 0.96, "F102–H103": 3.26, "F104–H105": 2.9, "Si79–O100": 4.02}, "stiff_vibrations_per_cm": [1328, 1645, 2275, 3303, 3841], "bonded_neighbours_Å": {"Si79": "F102 1.58, O70 1.60, O80 1.63, O68 1.64", "O100": "H105 0.96, H101 0.99", "F102": "Si79 1.58", "H103": "F104 1.02", "F104": "H103 1.02", "H105": "O100 0.96"}, "bader_charges_e": {"Si79": 3.35, "O100": -1.19, "F102": -0.86, "H103": 0.72, "F104": -0.78, "H105": 0.6}, "gap_eV": {"r²SCAN+rVV10": 6.41, "HSE06-D3(BJ)": 7.56}, "dipole_e_Å": -0.34}, {"state": "the surface after the step", "is": "a minimum", "lengths_Å": {"Si79–F102": 1.57}, "bonded_neighbours_Å": {"Si79": "F102 1.57, O70 1.59, O80 1.63, O68 1.64", "F102": "Si79 1.57"}, "bader_charges_e": {"Si79": 3.35, "F102": -0.86}, "gap_eV": {"r²SCAN+rVV10": 6.14, "HSE06-D3(BJ)": 7.28}, "band_edges_from_the_vacuum_eV": {"r²SCAN+rVV10": {"highest_filled": -7.89, "lowest_empty": -1.76}, "HSE06-D3(BJ)": {"highest_filled": -8.85, "lowest_empty": -1.57}}, "dipole_e_Å": -0.37}, {"state": "the first leaving gas", "is": "a molecule of HF", "lengths_Å": {"F104–H103": 0.92}, "stiff_vibrations_per_cm": [4092], "bonded_neighbours_Å": {"H103": "F104 0.92", "F104": "H103 0.92"}, "bader_charges_e": {"H103": 0.72, "F104": -0.72}, "homo_lumo_gap_eV": {"r²SCAN+rVV10": 9.74, "HSE06-D3(BJ)": 10.74}}, {"state": "the second leaving gas", "is": "a molecule of H₂O", "lengths_Å": {"O100–H105": 0.96}, "stiff_vibrations_per_cm": [1642, 3811, 3913], "bonded_neighbours_Å": {"O100": "H105 0.96, H101 0.96", "H105": "O100 0.96"}, "bader_charges_e": {"O100": -1.14, "H105": 0.57}, "homo_lumo_gap_eV": {"r²SCAN+rVV10": 7.22, "HSE06-D3(BJ)": 7.97}}]}, "structures": {"about": "Positions in Å of the reacting groups and the atoms that hold them, with the vacuum along +z. The minima and saddles are r²SCAN+rVV10's. The slab is periodic in its plane, so two bonded atoms may be printed a cell apart.", "the path's start": "O68 11.76 6.08 13.39; O70 9.73 7.19 14.71; Si79 11.22 6.59 14.85; O80 12.23 7.72 15.45; O100 11.09 5.31 15.88; H101 10.13 5.08 15.99; F102 14.14 5.09 15.45; H103 13.73 4.28 15.70; F104 12.43 3.32 16.09; H105 11.85 4.15 16.01", "saddle 1": "O68 11.71 6.06 13.34; O70 9.86 7.07 14.77; Si79 11.37 6.43 14.91; O80 12.23 7.71 15.47; O100 10.83 5.22 16.01; H101 9.79 5.08 15.99; F102 13.09 5.34 15.29; H103 12.92 4.25 15.67; F104 12.44 3.35 16.12; H105 11.37 4.38 16.18", "saddle 2": "O68 11.69 6.14 13.33; O70 9.87 6.98 14.74; Si79 11.40 6.41 14.97; O80 12.24 7.73 15.49; O100 10.72 5.62 16.52; H101 9.75 5.34 16.37; F102 12.65 5.24 15.30; H103 12.56 3.94 16.01; F104 12.23 3.29 16.65; H105 11.21 4.88 16.90", "the path's end": "O68 11.69 6.16 13.32; O70 9.70 7.15 14.79; Si79 11.20 6.62 14.82; O80 12.18 7.79 15.41; O100 9.60 4.77 18.01; H101 9.18 5.09 17.17; F102 11.32 5.36 15.76; H103 9.70 3.41 17.81; F104 9.66 2.42 17.56; H105 8.99 5.00 18.72"}, "run_times": ["search for the step's paths with the learned potential PET-MAD and D3(BJ) (105 atoms): 4,109 s on 16 vCPUs (AMD EPYC).", "starts for a second search with the learned potential PET-MAD and D3(BJ) (105 atoms): 305 s on 8 vCPUs (Intel Xeon).", "searches for saddles and their ends with a learned potential, and not DFT (105 atoms): 22 s on one shared H100.", "single points on a second search's paths with the learned potential PET-MAD and D3(BJ) (105 atoms): 213 s on 4 vCPUs (AMD EPYC).", "r²SCAN+rVV10 relaxation, with the learned potential PET-MAD choosing the steps, 9 runs (100 to 105 atoms): 52 to 158 s each on 16 vCPUs (AMD EPYC, AMD EPYC 9755, Intel Xeon, Intel Xeon 6975P-C, Intel Xeon Platinum 8488C).", "r²SCAN+rVV10 single point, with a search for lower electronic states, 14 runs (100 to 105 atoms): 55 to 154 s each on 16 vCPUs (AMD EPYC, AMD EPYC 9755, Intel Xeon, Intel Xeon 6975P-C).", "r²SCAN+rVV10 relaxation of a molecule in the DFT code, with the learned potential PET-MAD choosing the steps, 3 runs (2 to 3 atoms): 11 to 29 s each on 8 vCPUs (AMD EPYC, AMD EPYC 9755).", "r²SCAN+rVV10 single point of a molecule in the DFT code, with a search for lower electronic states, 3 runs (2 to 3 atoms): 17 to 31 s each on 8 vCPUs (AMD EPYC, AMD EPYC 9755).", "r²SCAN+rVV10 search for saddles and their ends in the DFT code, with the learned potential PET-MAD choosing the steps (105 atoms): 2,373 s on 16 vCPUs (AMD EPYC 9755).", "rev-vdW-DF2 single point, with a search for lower electronic states, 2 runs (100 to 101 atoms): 38 to 63 s each on 16 vCPUs (AMD EPYC, AMD EPYC 9755).", "RPBE single point, with a search for lower electronic states, 2 runs (100 to 101 atoms): 33 to 63 s each on 16 vCPUs (AMD EPYC, AMD EPYC 9755).", "HSE06-D3(BJ) single point, with a search for lower electronic states (100 atoms): 15 s on one H100.", "ωB97M-V single point, with a search for lower electronic states (100 atoms): 27 s on one H100.", "rev-vdW-DF2 single point of a molecule in the DFT code, with a search for lower electronic states, 3 runs (2 to 3 atoms): 9 to 25 s each on 8 vCPUs (AMD EPYC, Intel Xeon).", "RPBE single point of a molecule in the DFT code, with a search for lower electronic states, 3 runs (2 to 3 atoms): 6 to 13 s each on 8 vCPUs (AMD EPYC, Intel Xeon).", "HSE06-D3(BJ) single point of a molecule in the DFT code, with a search for lower electronic states, 3 runs (2 to 3 atoms): 12 to 45 s each on 8 vCPUs (AMD EPYC, Intel Xeon).", "ωB97M-V single point of a molecule in the DFT code, with a search for lower electronic states, 3 runs (2 to 3 atoms): 30 to 117 s each on 8 vCPUs (AMD EPYC, Intel Xeon).", "HSE06-D3(BJ) single point, with a search for lower electronic states (101 atoms): 164 s on 16 vCPUs (AMD EPYC).", "ωB97M-V single point, with a search for lower electronic states (101 atoms): 512 s on 16 vCPUs (AMD EPYC).", "rev-vdW-DF2 single points on 5 structures in the DFT code, with a search for lower electronic states (105 atoms): 319 s on 16 vCPUs (AMD EPYC 9755).", "RPBE single points on 5 structures in the DFT code, with a search for lower electronic states (105 atoms): 212 s on 16 vCPUs (AMD EPYC 9755).", "HSE06-D3(BJ) single points on 5 structures in the DFT code, with a search for lower electronic states (105 atoms): 58 s on one H100.", "ωB97M-V single points on 5 structures in the DFT code, with a search for lower electronic states (105 atoms): 117 s on one H100.", "r²SCAN+rVV10 force constants by finite differences in the DFT code, 6 runs (100 to 105 atoms): 375 to 971 s each on 16 vCPUs (AMD EPYC, AMD EPYC 9755, Intel Xeon, Intel Xeon 6975P-C).", "r²SCAN+rVV10 force constants by finite differences in the DFT code, 3 runs (2 to 3 atoms): 25 to 129 s each on 8 vCPUs (AMD EPYC, Intel Xeon).", "search for adsorbed complexes with the learned potential PET-MAD and D3(BJ), 2 runs (105 atoms): 604 to 703 s each on 16 vCPUs (AMD EPYC, Intel Xeon).", "single points of a molecule or a capped cluster in HSE06-D3(BJ), ωB97M-V, r²SCAN+rVV10, in a triple-zeta basis, in the DFT code, 10 runs (2 to 13 atoms): 3 to 21 s each on 8 vCPUs (AMD EPYC, AMD EPYC 9755, Intel Xeon).", "CCSD(T) of a molecule or a capped cluster in a triple-zeta basis, with MP2 in a quadruple-zeta one, in the DFT code, 6 runs (2 to 9 atoms): 4 to 65 s each on 8 vCPUs (AMD EPYC, AMD EPYC 9755, Intel Xeon).", "CCSD(T) of a molecule or a capped cluster in a triple-zeta basis, with MP2 in a quadruple-zeta one, in the DFT code, 4 runs (13 atoms): 22 to 83 s each on 16 vCPUs (AMD EPYC, AMD EPYC 9755, Intel Xeon)."]}